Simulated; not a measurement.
{"formula": "Al2BiSb", "space_group": "I-42d", "property": "Bader charges", "method": {"name": "r²SCAN+rVV10, with Bader's analysis of the density", "program": "our DFT code", "known_error": "In our tests on over 100 crystals, our DFT code's and VASP's mean charges of an element differed by 0.01 e in the median, and by about 0.3 e at most, in perchlorates, where our DFT code's match a calculation with all the electrons."}, "notes": ["A Bader charge is not an oxidation state: in a salt it's usually smaller, and in an alloy it also counts how the atoms share the space.", "Our own script averages the atoms' charges, and gives any maximum of the density on a bond between two like atoms of a non-metal or metalloid to those atoms.", "The values leave out spin–orbit coupling.", "The remaining notes are on the crystal's structure and ground state.", "The ground state's two gaps alone don't show whether spin–orbit coupling has inverted the bands.", "Without spin–orbit coupling, the gap in r²SCAN+rVV10 of a compound of Pb, Bi or Po can be far wider than the real one, as it is in PbTe and Bi₂Te₃.", "With spin–orbit coupling a gap in r²SCAN+rVV10 is usually too narrow, unless the bands are inverted, so it needn't be nearer the real one than the gap without."], "values": {"mean_charges_e": {"Al": 1.7, "Bi": -1.6, "Sb": -1.8}, "mean_basin_volumes_Å3": {"Al": 11.4, "Bi": 50.0, "Sb": 49.0}}, "structure": {"cell": {"a": 6.247, "c": 12.489}, "sites": [["Al", "8d", 0.2591, 0.25, 0.125], ["Bi", "4a", 0, 0, 0], ["Sb", "4b", 0, 0, 0.5]], "relaxed_in": "r²SCAN+rVV10", "starting_structure": "a calculated one from the Alexandria database"}, "ground_state": {"method": "r²SCAN+rVV10", "program": "our DFT code", "energy_above_hull_meV_per_atom": 14, "magnetic_order": "none"}, "run_times": {"this_property": ["Our DFT code, r²SCAN+rVV10 single point with Bader charges (8 atoms, 147 k-points): 28 s on 4 vCPUs (AMD EPYC)."]}}